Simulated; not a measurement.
{"formula": "NaW2O2Br6", "space_group": "Imm2", "property": "one free layer's structure and bands, and the energy to peel it off the crystal", "method": {"name": "r²SCAN+U+rVV10 (U = 3 eV on W)", "program": "dft", "known_error": "Layers with moments or a Hubbard U are all but untested against measurement, and in our tests of r²SCAN+rVV10 on others its exfoliation energies lay within the wide scatter of measurements for three crystals and 35% under the one measurement for a fourth, and of gapless layers only graphene has been compared, whose work function it put 0.3 eV too low."}, "notes": ["The layer's gap and levels depend on the Hubbard U, and on the program: in our tests on three such layers, two programs' gaps differed by 0.03 to 0.5 eV.", "The layer's values leave out spin–orbit coupling.", "The free layer keeps the order of spins that it has within the crystal, and no other was tried.", "The shortest contact between the crystal's layers is Br–Br.", "The layer was relaxed with about 14 Å of vacuum between its images, keeping its symmetry, and wasn't tested for distortions or unstable vibrations. Its cell is converged to about 0.3% by its stress, with any steps made between relaxations in fixed cells.", "The space group and the ground state are the bulk crystal's, as are the sizes of the errors in the later notes, though their warnings about the method hold for the layer too.", "The remaining notes are on the crystal's structure and ground state.", "The magnetic orders were compared without spin–orbit coupling, which is strong on W, and can change which is lowest.", "r²SCAN+U+rVV10 can choose the wrong magnetic order, or give one to a crystal that really has none.", "A U can give moments to a compound with one d electron that really has none, as it does the metal SrVO₃, and VO₂, whose ions really pair.", "With a U, an order of the d orbitals can distort a crystal far more than it really does."], "caution": "Some of these results are doubtful; see the notes after them.", "structure": {"free_layer": {"layer_group_in_its_standard_setting": "pm2m", "cell": {"a": 3.779, "b": 22.167, "gamma": 90.0}, "columns": ["element", "x", "y", "height_Å", "moment_within_its_sphere_μB"], "atoms": [["Na", 0.0, 0.0426, -0.001, 0.0], ["Na", 0.0, 0.5426, -0.001, 0.0], ["W", 0.5, 0.3769, -0.001, -0.65], ["W", 0.5, 0.8769, -0.001, 0.65], ["W", 0.5, 0.2025, 0.0, -0.69], ["W", 0.5, 0.7025, 0.0, 0.69], ["O", 0.0, 0.3723, -0.001, 0.11], ["O", 0.0, 0.8723, -0.001, -0.11], ["O", 0.0, 0.2043, 0.0, 0.16], ["O", 0.0, 0.7043, 0.0, -0.16], ["Br", 0.5, 0.1222, -1.794, -0.02], ["Br", 0.5, 0.2897, -1.794, 0.01], ["Br", 0.5, 0.6222, -1.794, 0.02], ["Br", 0.5, 0.7896, -1.794, -0.01], ["Br", 0.5, 0.4571, -1.775, -0.01], ["Br", 0.5, 0.9571, -1.775, 0.01], ["Br", 0.5, 0.457, 1.774, -0.01], ["Br", 0.5, 0.957, 1.774, 0.01], ["Br", 0.5, 0.1222, 1.794, -0.02], ["Br", 0.5, 0.2896, 1.794, 0.01], ["Br", 0.5, 0.6222, 1.794, 0.02], ["Br", 0.5, 0.7896, 1.794, -0.01]], "relaxed_in": "r²SCAN+U+rVV10 (U = 3 eV on W)"}, "bulk_crystal": {"cell": {"a": 3.779, "b": 12.744, "c": 11.083}, "sites": [["Na", "2a", 0, 0, 0], ["W", "2b", 0, 0.5, 0.1702], ["W", "2b", 0, 0.5, 0.8204], ["O", "2a", 0, 0, 0.3241], ["O", "2a", 0, 0, 0.6606], ["Br", "4d", 0, 0.3594, 0.995], ["Br", "4d", 0, 0.3601, 0.6588], ["Br", "4d", 0, 0.3616, 0.3313]], "relaxed_in": "r²SCAN+U+rVV10 (U = 3 eV on W)", "starting_structure": "a calculated one from the Materials Project"}}, "values": {"exfoliation_energy_meV_per_Å2": 14.2, "exfoliation_energy_meV_per_atom": 54, "exfoliation_energy_from_a_better_stacking_meV_per_Å2": 14.8, "layer_band_gap_eV": 0.0, "layer_states_at_fermi_level_per_eV_per_atom": 0.1, "layer_work_function_eV": 5.64, "layer_magnetic_order": "antiferromagnetic", "layer_thickness_between_outermost_nuclei_Å": 3.59, "layer_strain_when_freed_percent": 0.0, "layer_spacing_in_the_crystal_Å": 6.37, "shortest_contact_between_layers_Å": 3.83}, "ground_state": {"method": "r²SCAN+U+rVV10", "program": "dft", "energy_above_hull_meV_per_atom": 16, "magnetic_order": "antiferromagnetic"}, "notes_on_the_results": {"notes": ["By an estimate from runs of rigid layers, the crystal would gain 0.7 meV/Å² by sliding its layers to another stacking.", "The cell given is the layer's magnetic one, with 2 times the area of its chemical cell.", "Its electrons with a Hubbard U keep the orbitals that they fill in the crystal.", "The remaining notes are on the crystal's structure and ground state.", "The crystal's relaxation began in space group Immm with 11 atoms in the primitive cell, and didn't keep that symmetry.", "The ground state's Fermi level lies about 0.8 eV above a gap of about 0.6 eV, with 2 electrons between them for every 22 atoms.", "A U works against bonds between atoms of Mo or W, and favours moments in their place. In this crystal, atoms of Mo or W have moments, and their polyhedra share edges or faces. Not all such neighbours really bond. But if these do, their moments, their couplings and the gap may be false, and a form with shorter bonds may be more stable. An oxide may also seem much more stable than it is: of 36 with such moments, the U lowered the energy above the hull in 28, and by over 100 meV per atom in 11.", "The crystal comes out as a metal with its U, which suits insulators: a U favours moments, and an order of charges or orbitals that would open a gap can be missed."]}, "run_times": {"this_property": ["r²SCAN+U+rVV10 single point, 7 runs (22 atoms, spin-polarised): from 77 s (45 k-points, cell with vacuum) to 3.5 min (495 k-points) on 16 vCPUs (AMD EPYC), summing to 18 min.", "r²SCAN+U+rVV10 relaxation in a fixed cell, 3 runs (22 atoms, 45 k-points, spin-polarised, cell with vacuum): from 2.2 min to 3.2 min (both of those: 6 steps) on 16 vCPUs (AMD EPYC), summing to 8.3 min.", "r²SCAN+U+rVV10 single point with band energies (22 atoms, 45 k-points, bands at 73 k-points, spin-polarised, cell with vacuum): 3.0 min on 16 vCPUs (AMD EPYC).", "Together these used 7.9 vCPU-hours."]}}